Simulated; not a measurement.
{"formula": "CeRuSi3", "space_group": "I4mm", "property": "electric field gradients and quadrupole couplings", "method": {"name": "r²SCAN", "program": "dft", "known_error": "In our tests on 74 crystals, none a known magnet or with a U, 83 quadrupole couplings lay typically 10% from the measured ones, but small ones can be far off, and in four salts with nearly degenerate d orbitals Fe's Mössbauer splittings were mostly 1.6 to 3 times too large."}, "notes": ["The gradients are for atoms at rest. Vzz is the tensor's principal value of largest size. A coupling is the size of eQVzz/h, for the isotope's tabulated quadrupole moment Q (Stone, IAEA, INDC(NDS)-0833, 2021). A site's number counts its element's sites in the structure's order.", "Spin–orbit coupling is left out, which can move the gradients at and beside Ce. In our tests it moved some heavy elements' by next to nothing, and Bi's in Bi₂Se₃ by over half.", "The gradients are those of the magnetic state, whose order, uneven filling of the orbitals or slight distortion can give a site a gradient or an asymmetry that the structure's symmetry forbids. Where it makes a site's atoms differ, the largest is given. An NQR line leaves out the hyperfine field of that order, which would split it.", "The remaining notes are on the crystal's structure and ground state.", "r²SCAN leaves the 4f electron of trivalent Ce at the Fermi level, which can make an insulator a metal. A partly filled 4f shell has several states in r²SCAN, and a calculation can end in one that is up to 0.1 eV per atom above the lowest.", "r²SCAN can give a metal moments that are too large, or that the real one lacks, and can choose the wrong order."], "caution": "Some of these results are doubtful; see the notes after them.", "structure": {"cell": {"a": 4.193, "c": 9.95}, "sites": [["Ce", "2a", 0, 0, 0], ["Ru", "2a", 0, 0, 0.34], ["Si", "2a", 0, 0, 0.5752], ["Si", "4b", 0, 0.5, 0.2328]], "relaxed_in": "r²SCAN", "starting_structure": "a calculated one from the Materials Project"}, "values": {"sites": {"Ce": {"Vzz_1e21_V_per_m2": null}, "Ru": {"Vzz_1e21_V_per_m2": -3.93, "asymmetry": 0.08, "Vzz_axis": "along c (towards a neighbouring Si)", "isotope": "101Ru", "quadrupole_coupling_size_MHz": 43.7, "highest_NQR_line_MHz": 13.1}, "Si1": {"Vzz_1e21_V_per_m2": -3.38, "asymmetry": 0.01}, "Si2": {"Vzz_1e21_V_per_m2": 6.67, "asymmetry": 0.22}}}, "ground_state": {"method": "r²SCAN", "program": "dft", "energy_above_hull_meV_per_atom": 0, "magnetic_order": "antiferromagnetic", "kind_of_order_is_decided_in_this_method": false}, "notes_on_the_results": {"notes": ["In 10²¹ V/m², Vzz comes out as +2.49 (asymmetry 0.93) at Ce. That isn't given as a value, since the f shell may be partly filled, and this calculation can't be relied on for which of its orbitals are filled.", "Among the atoms of Ru, Vzz lies along 2 different directions.", "By Löwdin's projections, Ru's d orbitals hold 7.59 electrons, and dxy + dx²−y² − (dxz + dyz)/2 − dz² is −0.02, with z along the axis of Vzz. These counts move charge from anions to cations, so they compare only between sites with like neighbours, and to about 0.03 electron. A positive imbalance makes Vzz more positive, but uneven p orbitals, which aren't counted, often outweigh it.", "At Si1 and Si2, a coarser mesh of k-points may change the gradient by up to a quarter, or by 0.04 × 10²¹ V/m² where it is small.", "Where the asymmetry is near 1, Vzz's sign and axis say little.", "The remaining notes are on the crystal's structure and ground state.", "The magnetic order is undecided, since the lowest states are too close to rank with confidence."]}, "run_times": {"this_property": ["r²SCAN single point with electric field gradients, 2 runs (20 atoms, spin-polarised): 3.9 min (288 k-points) and 9.0 min (576 k-points) on 16 vCPUs (AMD EPYC).", "r²SCAN single point (20 atoms, 288 k-points, spin-polarised): 5.2 min on 16 vCPUs (AMD EPYC).", "Together these used 4.8 vCPU-hours."]}}